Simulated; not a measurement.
{"formula": "MgAl2(PO4)3", "space_group": "Cc", "property": "Bader charges", "method": {"name": "r²SCAN, with Bader's analysis of the density", "program": "our DFT code", "known_error": "In our tests on over 100 crystals, our DFT code's and VASP's mean charges of an element differed by 0.01 e in the median, and by about 0.3 e at most, in perchlorates, where our DFT code's match a calculation with all the electrons."}, "notes": ["Sites are numbered by element in the order of the structure's list, and are given only where an element's atoms differ by 0.05 e or more.", "A Bader charge is not an oxidation state: in a salt it's usually smaller, and in an alloy it also counts how the atoms share the space.", "Our own script averages the atoms' charges, and gives any maximum of the density on a bond between two like atoms of a non-metal or metalloid to those atoms.", "Electrons between the atoms, as in an electride, count as an atom's unless the density has a maximum there.", "The remaining notes are on the crystal's structure and ground state.", "r²SCAN can give a metal moments that are too large, or that the real one lacks, and can choose the wrong order."], "caution": "The crystal's structure or ground state is in some doubt; see the notes after the results.", "values": {"mean_charges_e": {"Mg": 1.78, "Al": 2.61, "P": 3.94, "O": -1.57}, "charges_of_unlike_sites_e": {"O1": -1.53, "O2": -1.63, "O3": -1.63, "O4": -1.41, "O5": -1.39, "O6": -1.62, "O7": -1.63, "O8": -1.61, "O9": -1.6, "O10": -1.61, "O11": -1.55, "O12": -1.6}, "mean_basin_volumes_Å3": {"Mg": 5.2, "Al": 3.5, "P": 2.7, "O": 18.9}}, "structure": {"cell": {"a": 13.204, "b": 12.825, "c": 8.926, "beta": 88.79}, "sites": [["Mg", "4a", -0.0023, 0.1245, -0.0077], ["Al", "4a", 0.1221, 0.4878, 0.2474], ["Al", "4a", 0.2618, 0.1258, 0.502], ["P", "4a", 0.0009, 0.3788, 0.988], ["P", "4a", 0.1444, 0.0172, 0.2467], ["P", "4a", 0.2467, 0.376, 0.5066], ["O", "4a", 0.0151, 0.267, 0.939], ["O", "4a", 0.0299, 0.4536, 0.8606], ["O", "4a", 0.0643, 0.4021, 0.1255], ["O", "4a", 0.0696, 0.0352, 0.8538], ["O", "4a", 0.0821, 0.0976, 0.1634], ["O", "4a", 0.1871, 0.4189, 0.6421], ["O", "4a", 0.2036, 0.4194, 0.3615], ["O", "4a", 0.1917, 0.0629, 0.6409], ["O", "4a", 0.2294, 0.0709, 0.3309], ["O", "4a", 0.233, 0.2572, 0.5055], ["O", "4a", 0.3574, 0.4033, 0.5174], ["O", "4a", 0.3891, 0.1028, 0.531]], "relaxed_in": "r²SCAN", "starting_structure": "a calculated one from the Materials Project"}, "ground_state": {"method": "r²SCAN", "program": "our DFT code", "energy_above_hull_meV_per_atom": 122, "magnetic_order": "ferromagnetic", "kind_of_order_is_decided_in_this_method": false}, "notes_on_the_results": {"notes": ["The basins leave out 34% of the cell, where the density is under 0.001 electrons per bohr³.", "The remaining notes are on the crystal's structure and ground state.", "The crystal's relaxation moved far from the starting structure.", "The magnetic order is undecided, since the lowest states are too close to rank with confidence.", "The ground state's Fermi level lies about 0.3 eV below a gap of about 5.9 eV, with 2 holes between them for every 36 atoms. The crystal's carriers and moments are those of holes in its anions' p bands. A functional without exact exchange spreads such holes too far, and so can a hybrid on the same symmetric structure. A real crystal would probably trap them, on single anions or in bonds between two, and not be a magnetic metal."]}, "run_times": {"this_property": ["Our DFT code, r²SCAN single point with Bader charges (36 atoms, 128 k-points, spin-polarised): 3.5 min on 16 vCPUs (AMD EPYC)."]}}